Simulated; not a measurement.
{"formula": "CaBi2OsO8", "space_group": "P2/m", "property": "band gap", "method": {"name": "HSE06, without phonons or spin–orbit coupling, but for the values that name the coupling", "program": "dft", "known_error": "In our tests on 13 compounds of Ru, Rh or Os without moments, to which it gave under 2.3 eV, HSE06's gap was always wider than the measured one, by 0.35 eV on average."}, "notes": ["The change that spin–orbit coupling makes to the gap is from HSE06 made self-consistent with it.", "Coordinates of k are in the reciprocal axes of the conventional cell."], "caution": "Some of these results are doubtful; see the notes after them.", "structure": {"cell": {"a": 5.088, "b": 6.723, "c": 5.164, "beta": 91.53}, "sites": [["Ca", "1a", 0, 0, 0], ["Bi", "2l", 0.5, 0.2479, 0.5], ["Os", "1b", 0, 0.5, 0], ["O", "2m", 0.3349, 0, 0.7025], ["O", "2n", 0.2878, 0.5, 0.8005], ["O", "4o", 0.1497, 0.296, 0.2067]], "relaxed_in": "r²SCAN", "starting_structure": "a calculated one from the Alexandria database"}, "values": {"band_gap_eV": 0.2, "gap_type": "indirect", "valence_top_at": "Γ", "conduction_bottom_at": "zone-boundary point k = (0.5, 0.5, −0.5)", "least_direct_gap_eV": 0.36, "least_direct_gap_at": "zone-boundary point k = (0, 0, 0.5)", "band_gap_with_spin_orbit_eV": 0.2, "least_direct_gap_with_spin_orbit_eV": 0.33}, "ground_state": {"method": "r²SCAN", "program": "dft", "energy_above_hull_meV_per_atom": 60, "band_gap_eV": 0.0, "band_gap_with_spin_orbit_eV": 0.0, "magnetic_order": "none"}, "notes_on_the_results": {"notes": ["In so narrow a gap the coupling may have inverted the bands, which this calculation doesn't check.", "The remaining notes are on the crystal's structure and ground state.", "The ground state's bands, in r²SCAN, touch or overlap only slightly, and that functional can close a real gap."]}, "run_times": {"this_property": ["HSE06 single point with band energies, 6 runs (12 atoms): from 12 s (60 k-points, bands at 11 k-points) to 25 s (112 k-points, bands at 7 k-points) on 16 vCPUs, summing to 1.9 min.", "HSE06 single point, 2 runs (12 atoms): 22 s (60 k-points) and 31 s (112 k-points) on 16 vCPUs (Intel Xeon).", "HSE06+SOC single point with band energies, 3 runs (12 atoms, 60 k-points): from 2.2 min (bands at 3 k-points) to 4.3 min (bands at 10 k-points) on 16 vCPUs (Intel Xeon), summing to 9.8 min.", "Together these used 3.3 vCPU-hours."]}}